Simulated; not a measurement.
{"formula": "Fe3O2F2", "space_group": "Pmma", "property": "electric field gradients and quadrupole couplings", "method": {"name": "r²SCAN+U (U = 2.5 eV on Fe)", "program": "dft", "known_error": "In our tests on 74 crystals, none a known magnet or with a U, 83 quadrupole couplings lay typically 10% from the measured ones, but small ones can be far off, and in four salts with nearly degenerate d orbitals Fe's Mössbauer splittings were mostly 1.6 to 3 times too large."}, "notes": ["The gradients are for atoms at rest. Vzz is the tensor's principal value of largest size. A coupling is the size of eQVzz/h, for the isotope's tabulated quadrupole moment Q (Stone, IAEA, INDC(NDS)-0833, 2021). A site's number counts its element's sites in the structure's order.", "The remaining notes are on the crystal's structure and ground state.", "In our tests on oxides, the gap in r²SCAN with a U missed measured ones by 0.5 eV on average, and was about as often too wide as too narrow.", "r²SCAN+U can choose the wrong magnetic order, or give one to a crystal that really has none."], "caution": "Some of these results are doubtful; see the notes after them.", "structure": {"cell": {"a": 6.291, "b": 3.193, "c": 8.355}, "sites": [["Fe", "2a", 0, 0, 0], ["Fe", "2e", 0.25, 0, 0.3183], ["Fe", "2f", 0.25, 0.5, 0.7296], ["O", "4i", 0.0349, 0, 0.7683], ["F", "2f", 0.25, 0.5, 0.0172], ["F", "2f", 0.25, 0.5, 0.4783]], "relaxed_in": "r²SCAN+U (U = 2.5 eV on Fe)", "starting_structure": "a calculated one from the Materials Project"}, "values": {"sites": {"Fe1": {"Vzz_1e21_V_per_m2": 4.62, "asymmetry": 0.3}, "Fe2": {"Vzz_1e21_V_per_m2": 8.9, "asymmetry": 0.73}, "Fe3": {"Vzz_1e21_V_per_m2": 16.2, "asymmetry": 0.55}, "O": {"Vzz_1e21_V_per_m2": -1.02, "asymmetry": 0.98, "isotope": "17O", "quadrupole_coupling_size_MHz": 0.634, "highest_NQR_line_MHz": 0.168}, "F1": {"Vzz_1e21_V_per_m2": -3.42, "asymmetry": 0.12}, "F2": {"Vzz_1e21_V_per_m2": -6.84, "asymmetry": 0.34}}}, "ground_state": {"method": "r²SCAN+U", "program": "dft", "energy_above_hull_meV_per_atom": 57, "magnetic_order": "ferrimagnetic"}, "notes_on_the_results": {"notes": ["By Löwdin's projections, O's p orbital along the axis of Vzz holds 1.79 electrons, and the two across it 1.75 each on average. These counts move charge from anions to cations, so they compare only between sites with like neighbours, and to about 0.03 electron. In our tests an imbalance of under 0.2 electron followed the gradient poorly.", "The gradients are those of the magnetic state, whose order, uneven filling of the orbitals or slight distortion can give a site a gradient or an asymmetry that the structure's symmetry forbids. Where it makes a site's atoms differ, the largest is given. Vzz runs from ±0.97 to 1.02 at O and from +4.37 to +4.62 at Fe1. An NQR line leaves out the hyperfine field of that order, which would split it.", "Where the asymmetry is near 1, Vzz's sign and axis say little.", "The remaining notes are on the crystal's structure and ground state.", "Another structure of this formula, one from the Materials Project in space group P2_1/c, lies 12 meV per atom below the crystal.", "The lowest calculated mixture of competing phases rests on the fitted energy of Fe, with which that metal's compounds are usually off by 0.1 eV for each of its atoms, and seldom by over 0.3. Alloys and other metal-rich compounds of Fe are left out in r²SCAN+U, and one of them might lower the mixture.", "In its magnetic order, a distortion strains the crystal by up to 0.3% and shifts atoms by up to 0.02 Å, which is averaged out in the structure that is given.", "The electrons with a U may settle in several states, and this is the lowest that a search found in this cell."]}, "run_times": {"this_property": ["r²SCAN+U single point with electric field gradients (14 atoms, 240 k-points, spin-polarised): 27 s on 16 vCPUs (AMD EPYC).", "r²SCAN+U single point (14 atoms, 240 k-points, spin-polarised): 28 s on 16 vCPUs (AMD EPYC).", "Together these used 15 vCPU-minutes."]}}